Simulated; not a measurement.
{"formula": "Ti3S4", "space_group": "P6_3/m", "property": "band gap", "method": {"name": "HSE06, without phonons or spin–orbit coupling", "program": "dft", "known_error": "In our tests HSE06 closed several narrow gaps, of up to 0.3 eV, and an optical one of 0.75 eV. A zero can also be false where the real crystal has a lower symmetry."}, "notes": ["The calculation keeps the crystal's symmetry, so it could miss a gap that needs orbitals or charges to order, or atoms to pair."], "caution": "The crystal's structure or ground state is in some doubt; see the notes after the results.", "structure": {"cell": {"a": 9.475, "c": 3.412}, "sites": [["Ti", "6h", 0.4867, 0.1337, 0.25], ["S", "2c", "1/3", "2/3", 0.25], ["S", "6h", 0.3578, 0.3091, 0.25]], "relaxed_in": "r²SCAN", "starting_structure": "a guess, made by putting other elements into another crystal's structure, and relaxing or resizing it with learned potentials"}, "values": {"band_gap_eV": 0.0}, "ground_state": {"method": "r²SCAN", "program": "dft", "energy_above_hull_meV_per_atom": 0, "band_gap_eV": 0.0, "magnetic_order": "none"}, "notes_on_the_results": {"notes": ["The valence and conduction bands overlap, by at least 0.55 eV.", "The remaining notes are on the crystal's structure and ground state.", "Only estimates put some other structures of this formula higher, so one may still be lower. They rest partly on a stored DFT result in the DFT code's r²SCAN+rVV10, shifted by a fit to the scale of the DFT code's r²SCAN, and partly on a structure that a learned potential relaxed, and DFT didn't."]}, "run_times": {"this_property": ["HSE06 single point with band energies (14 atoms, 72 k-points, bands at 6 k-points): 2.2 min on 16 vCPUs (AMD EPYC).", "HSE06 single point (14 atoms, 72 k-points): 76 s on 16 vCPUs (AMD EPYC).", "Together these used 56 vCPU-minutes."]}}